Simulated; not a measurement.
{"formula": "Na2MnOsO6", "space_group": "I4/m", "property": "Mössbauer parameters", "of": {"nucleus": "189Os"}, "method": {"name": "r²SCAN", "program": "dft", "known_error": "These runs use the DFT code's usual PAW data, as the ground state did."}, "notes": ["The parameters are for atoms at rest. Velocities are for the γ ray of 36.2 keV. They are calculated without the U, on the structure and in the magnetic order that r²SCAN+U gave. The coupling is eQVzz, for the ground level's tabulated quadrupole moment Q of +860 mb (Stone, IAEA, INDC(NDS)-0833, 2021).", "The hyperfine field rests on the calculated magnetic order, leaves out its orbital and dipolar parts, which can be as large, and isn't given as a value. It has hardly been tested at this nucleus, and may be several times off.", "The isomer shift is against a source of ¹⁸⁹Ir, from the density at the nucleus by a straight line that is fitted to the measured shifts of 5 sites. So few sites, none of them in an alloy, make the known error itself unsure, and three of them are complex ions, which we calculated in salts of our own choice. We haven't compared this nucleus's calculated couplings with measured ones.", "Spin–orbit coupling is left out, which can move the gradients at and beside Os. In our tests it moved some heavy elements' by next to nothing, and Bi's in Bi₂Se₃ by over half.", "The gradients are those of the magnetic state, whose order, uneven filling of the orbitals or slight distortion can give a site a gradient or an asymmetry that the structure's symmetry forbids.", "The gradient at Os depends on how its open d shell is filled, which spin–orbit coupling, left out here, can change. In our tests on four salts of Fe with nearly degenerate d orbitals, the splittings were mostly 1.6 to 3 times too large.", "The remaining notes are on the crystal's structure and ground state.", "r²SCAN+U can choose the wrong magnetic order, or give one to a crystal that really has none."], "caution": "Some of these results are doubtful; see the notes after them.", "structure": {"cell": {"a": 5.202, "c": 8.065}, "sites": [["Na", "4d", 0, 0.5, 0.25], ["Mn", "2a", 0, 0, 0], ["Os", "2b", 0, 0, 0.5], ["O", "4e", 0, 0, 0.2704], ["O", "8h", 0.1895, 0.3147, 0]], "relaxed_in": "r²SCAN+U (U = 1.7 eV on Mn)", "starting_structure": "a calculated one from the Open Quantum Materials Database"}, "values": {"sites": {"Os": {"isomer_shift_mm_per_s": -1.65, "quadrupole_coupling_mm_per_s": -3.66, "Vzz_1e21_V_per_m2": -5.14, "asymmetry": 0, "Vzz_axis": "along c (towards a neighbouring O)", "contact_hyperfine_field_T": null}}}, "ground_state": {"method": "r²SCAN+U", "program": "dft", "energy_above_hull_meV_per_atom": 52, "magnetic_order": "ferromagnetic"}, "notes_on_the_results": {"notes": ["At Os, a coarser mesh of k-points changes the quadrupole coupling by 0.29 mm/s.", "At Os the calculation gives a contact hyperfine field of +41.4 T, counted as positive along the crystal's net spin moment.", "By Löwdin's projections in the DFT code, Os's d orbitals hold 5.53 electrons, and dxy + dx²−y² − (dxz + dyz)/2 − dz² is +0.10, with z along the axis of Vzz. These counts move charge from anions to cations, so they compare only between sites with like neighbours, and to about 0.03 electron. A positive imbalance makes Vzz more positive, but uneven p orbitals, which aren't counted, often outweigh it.", "The remaining notes are on the crystal's structure and ground state.", "The electrons with a U may settle in several states, and this is the lowest that a search found in this cell.", "The crystal comes out as a metal with its U, which suits insulators: a U favours moments, and an order of charges or orbitals that would open a gap can be missed."]}, "run_times": {"this_property": ["r²SCAN single point with electric field gradients (10 atoms, 16×16×16 k-mesh, spin-polarised): 70 s on 16 vCPUs (Intel Xeon).", "r²SCAN single point with electric field gradients on a coarser k-mesh as a check (10 atoms, 12×12×12 k-mesh, spin-polarised): 1.8 min on 4 vCPUs (Intel Xeon).", "r²SCAN single point (10 atoms, 75 k-points, spin-polarised): 18 s on 4 vCPUs (Intel Xeon).", "r²SCAN single point, 2 runs (10 atoms, 800 k-points, spin-polarised): 27 to 35 s each on 16 vCPUs (Intel Xeon).", "Together these used 43 vCPU-minutes."]}}